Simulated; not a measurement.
{"formula": "Tm2O3", "space_group": "C2/m", "property": "relaxed structure and formation energy", "method": {"name": "r²SCAN", "program": "our DFT code", "known_error": "On compounds of trivalent lanthanides with 4f in the core in our tests, it missed measured volumes by 1.5% and five formation enthalpies by 0.1 eV per atom on average. Its competing phases and elements may have used one too. Put on one zero, their energies agreed within 0.13 meV per atom in nine of ten, but about one magnetic run in fifty ended in another state."}, "notes": ["A learned potential took the relaxation's first steps, and DFT finished it. No distortion of lower symmetry was looked for, except any that an order of spins or orbitals brings, so the crystal may be unstable against one.", "The hull is built from a list of measured and predicted phases of these elements, in the same method. Most of those were relaxed by a learned potential and then loosely by DFT, which in a few left the potential's cell as it was.", "A label such as Tm1 counts that element's sites, in the structure's order.", "The relaxed crystal is itself among the listed phases, one from the Materials Project.", "Tm is calculated as trivalent, with its 4f electrons held in the core, so their moment and levels are left out. Its PAW file is pslibrary's, regenerated with an added f projector that was set by agreement with VASP.", "Holding 4f in the core leaves false steps in formation energy from one lanthanide to the next. In our tests against measurement, and relative to La₂O₃, the sesquioxides in plain r²SCAN are bound too weakly by 0.4 eV for each Pr, 0.25 for Nd and 0.1 for Sm, and too strongly by up to 0.1 for Tb to Er and 0.2 for Tm. Gd's and Lu's, with 4f in the valence, are 0.15 and 0.2 too weak on that scale. The steps are smaller in alloys. The energy above the hull mostly cancels these steps. A frozen 4f shell overstates the lanthanides' contraction. In our r²SCAN tests against measured cells, insulators' volumes were typically 2% too large with Pr or Nd and 1 to 2% too small with Dy to Tm, against 0.5% too large with Y, La or Lu. Tm's empty 4f level may really lie below the conduction band, and narrow the gap.", "The gap in r²SCAN is usually too narrow, unless a real 4f level lies inside it."], "structure": {"cell": {"a": 13.711, "b": 3.404, "c": 8.428, "beta": 100.17}, "sites": [["Tm", "4i", 0.1352, 0, 0.4866], ["Tm", "4i", 0.191, 0, 0.1372], ["Tm", "4i", 0.4673, 0, 0.1861], ["O", "2a", 0, 0, 0], ["O", "4i", 0.0297, 0, 0.6568], ["O", "4i", 0.2928, 0, 0.3772], ["O", "4i", 0.3255, 0, 0.0311], ["O", "4i", 0.3726, 0, 0.7184]], "relaxed_in": "r²SCAN", "before_relaxation": {"source": "a calculated one from the Open Quantum Materials Database", "space_group": "C2/m", "cell": {"a": 13.734, "b": 3.407, "c": 8.446, "beta": 100.2}, "sites": [["Tm", "4i", 0.135, 0, 0.4867], ["Tm", "4i", 0.1913, 0, 0.1376], ["Tm", "4i", 0.4675, 0, 0.1859], ["O", "2a", 0, 0, 0], ["O", "4i", 0.0296, 0, 0.6567], ["O", "4i", 0.293, 0, 0.3768], ["O", "4i", 0.3256, 0, 0.0313], ["O", "4i", 0.3721, 0, 0.7181]]}}, "values": {"formation_energy_eV_per_atom": -3.976, "energy_above_hull_meV_per_atom": 38, "band_gap_eV": 4.77, "gap_is_direct": false, "least_direct_gap_eV": 4.98, "density_g_per_cm3": 9.93, "volume_Å3_per_atom": 12.91, "magnetic_order_without_4f_moments": "none", "dimensions_of_bonding": 3, "is_polar": false, "nearest_neighbours_Å": {"Tm–O": 2.14}, "neighbours": {"Tm1": "7 O at 2.19 to 2.49 Å", "Tm2": "7 O (6 at 2.19 to 2.35 and 1 at 2.67 Å)", "Tm3": "6 O at 2.14 to 2.41 Å [TmO₆ octahedron, uneven bonds, angles 82 to 107°; 1 more O at 3.11 Å]", "O1": "6 Tm (4 at 2.41 and 2 at 2.67 Å)", "O2": "4 Tm (2 at 2.15, 1 at 2.21 and 1 at 2.37 Å)", "O3": "4 Tm (2 at 2.19, 1 at 2.25 and 1 at 2.49 Å)", "O4": "4 Tm (1 at 2.14, 1 at 2.19 and 2 at 2.20 Å)", "O5": "5 Tm (1 at 2.20, 2 at 2.35 and 2 at 2.41 Å)"}, "shortest_distances_of_other_pairs_Å": {"Tm–Tm": 3.17}, "lowest_mixture_of_other_formulas": [{"formula": "Tm7O12", "space_group": "R-3", "share_of_atoms": 0.95, "formation_energy_eV_per_atom": -3.553, "structure_is_by_analogy": true}, {"formula": "Tm", "space_group": "P6_3/mmc", "share_of_atoms": 0.05, "formation_energy_eV_per_atom": -0.025, "lies_below_the_elements_reference": true, "has_5d_moments_that_the_reference_lacks": true, "structure_is_from": "the Materials Project"}], "energy_above_that_mixture_meV_per_atom": -600}, "measured": ["Measured on Tm2O3 (Ia-3): band gap 5.4 eV (optical edge).", "Measured on Tm2O3 (Ia-3): band gap 5.48 eV (optical spectra).", "Measured on Tm2O3 (cubic, Ia-3): density 8.77 g/cm³.", "Measured on Tm2O3 (Ia-3): density 8.9 g/cm³.", "Measured on Tm2O3 (cubic, Ia-3): formation enthalpy -1888.7 kJ/mol (298 K).", "Measured on Tm2O3 (Ia-3): formation enthalpy -451 kcal/mol.", "Measured on Tm2O3 (Ia-3): formation enthalpy -1889 kJ/mol, or -3.915 eV/atom (powder, 298 K, combustion calorimetry).", "Measured on Tm2O3 (Ia-3): volume 14.43 Å³/atom (diffraction)."], "notes_on_the_results": {"notes": ["Through its 7 O, Tm1 shares a face with 1 Tm, edges with 7 Tm, and corners with 6 Tm. Through its 7 O, Tm2 shares a face with 1 Tm, edges with 8 Tm, and corners with 6 Tm. Through its 6 O, Tm3 shares edges with 9 Tm, and corners with 5 Tm (Tm–O–Tm 117 to 180°).", "The formation energy is relative to hcp Tm (taken without spin, though weak 5d moments would lower that metal by about 25 meV per atom in r²SCAN with 4f frozen) and O₂ molecules.", "The crystal lies 38 meV per atom above another structure of this formula, a measured one (COD 1520870) in space group Ia-3. That structure has a formation energy of −4.015 eV per atom and 14.0 Å³ per atom, and is listed with 40 atoms in its primitive cell. On its own mesh of k-points, that structure's gap is 4.6 eV in r²SCAN.", "No moments survive from a start with parallel spins.", "The band gap is indirect, from Γ to the zone-boundary point k = (1, 0, 0). The least direct gap lies at Γ. Here k is in the reciprocal axes of the conventional cell."]}, "run_times": {"relaxation_and_ground_state": ["The learned potential PET-OMat, first guess at the structure, which DFT may not use (15 atoms): 11 s on 4 vCPUs (AMD EPYC).", "Our DFT code, r²SCAN single point (15 atoms, 60 k-points, spin-polarised): 21 s on 4 vCPUs (AMD EPYC).", "Our DFT code, r²SCAN single point (15 atoms, 240 k-points): 10 s on 16 vCPUs (AMD EPYC).", "Our DFT code, r²SCAN relaxation (15 atoms, 60 k-points, 5 steps): 6 s on 16 vCPUs (AMD EPYC).", "Our DFT code, r²SCAN single point with band energies (15 atoms, 60 k-points, bands at 102 k-points): 13 s on 16 vCPUs (AMD EPYC).", "Our DFT code, r²SCAN single point with band energies, 2 runs (15 atoms, 60 k-points, bands at 11 k-points): 12 s each on 4 vCPUs (AMD EPYC).", "Together these used 11 vCPU-minutes."]}}